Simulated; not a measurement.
{"formula": "Y3MnCo8", "space_group": "R3m", "property": "magnetic ground state among collinear orders", "method": {"name": "r²SCAN", "program": "dft", "known_error": "On metals of V to Ni other than oxides and halides in our tests, it told rightly whether a magnet has a net moment or is an antiferromagnet in 82 of 96, made strong magnets' net moments 14% too large on average, and gave moments to 13 of 22 that have no magnetic order. Its competing phases and elements may have used any of our builds. Put on one zero, their energies agreed within 0.13 meV per atom in nine of ten, but about one magnetic run in fifty ended in another state."}, "notes": ["The moments are spins alone, and a site's is that within a sphere whose radius is about 0.4 of its atom's shortest bond.", "A label such as Y1 counts that element's sites, in the structure's order.", "Moments that are too large can reverse the polarisation's sign, as they do in iron.", "r²SCAN puts the magnetic metals Cr, Fe and Co too low in energy beside many of their compounds, so one that has been made can seem unstable, most of all where that element is among its competing phases.", "In our tests r²SCAN made most magnetic metals' net moments too large, a few by over half. A weak moment can be several times too large, and even a large one may not be real."], "caution": "Some of these results are doubtful; see the notes after them.", "structure": {"cell": {"a": 4.996, "c": 24.555}, "sites": [["Y", "3a", 0, 0, 0], ["Y", "3a", 0, 0, 0.1291], ["Y", "3a", 0, 0, 0.5088], ["Mn", "3a", 0, 0, 0.6289], ["Co", "3a", 0, 0, 0.3127], ["Co", "3a", 0, 0, 0.8167], ["Co", "9b", 0.1639, 0.8361, 0.9019], ["Co", "9b", 0.1689, 0.8311, 0.3966]], "relaxed_in": "r²SCAN", "starting_structure": "a calculated one from the Alexandria database"}, "values": {"magnetic_order": "ferromagnetic", "kind_of_order_is_decided_in_this_method": true, "net_moment_μB_per_formula_unit": 14.33, "magnetisation_T": 0.94, "site_moments_μB": {"Y1": -0.26, "Y2": -0.33, "Y3": -0.28, "Mn": 3.96, "Co1": 1.84, "Co2": 1.52, "Co3": 1.64, "Co4": 1.72}, "spin_polarisation_at_fermi_level_percent": -56, "list_of_orders": [{"order": "parallel spins", "energy_meV_per_magnetic_atom": 0}, {"order": "spins opposed in none of the Co1–Co3 pairs at 2.40 Å, none of the Co1–Co4 pairs at 2.53 Å, none of the Co2–Co3 pairs at 2.53 Å, all of the Co2–Co4 pairs at 2.56 Å and none of the Co4–Mn pairs at 2.86 Å", "energy_meV_per_magnetic_atom": 26}, {"order": "spins opposed in none of the Co1–Co3 pairs at 2.40 Å, none of the Co1–Co4 pairs at 2.53 Å, all of the Co2–Co3 pairs at 2.53 Å, none of the Co2–Co4 pairs at 2.56 Å and none of the Co4–Mn pairs at 2.86 Å", "energy_meV_per_magnetic_atom": 42}, {"order": "spins opposed in all of the Co1–Co3 pairs at 2.40 Å, none of the Co1–Co4 pairs at 2.53 Å, none of the Co2–Co3 pairs at 2.53 Å, none of the Co2–Co4 pairs at 2.56 Å and all of the Co4–Mn pairs at 2.86 Å", "energy_meV_per_magnetic_atom": 89}]}, "ground_state": {"method": "r²SCAN", "program": "dft", "energy_above_hull_meV_per_atom": 52}, "notes_on_the_results": {"notes": ["By their coarse meshes of k-points, the list's energies can be several meV off.", "The polarisation is averaged over about 0.1 eV, and is negative since it favours the minority spin.", "The opposed moments on Y are too small to count in the order's name, and over 0.5 μB they would make it ferrimagnetic.", "This is the lowest state found from 34 collinear starts. The list's distances and energies, per Mn or Co atom, are from rougher runs with fewer k-points, on the structure relaxed from parallel spins. With the two compared states relaxed and with the full k-points, the best other state lies 20 meV per Mn or Co atom higher. The list leaves out further states, from +50 up."]}}